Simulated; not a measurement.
{"formula": "Sc3AgC", "space_group": "I4/mcm", "property": "electric field gradients and quadrupole couplings", "method": {"name": "r²SCAN", "program": "dft", "known_error": "In our tests on 74 crystals, none a known magnet or with a U, 83 quadrupole couplings lay typically 10% from the measured ones, but small ones can be far off, and in four salts with nearly degenerate d orbitals Fe's Mössbauer splittings were mostly 1.6 to 3 times too large."}, "notes": ["The gradients are for atoms at rest. Vzz is the tensor's principal value of largest size. A coupling is the size of eQVzz/h, for the isotope's tabulated quadrupole moment Q (Stone, IAEA, INDC(NDS)-0833, 2021). A site's number counts its element's sites in the structure's order.", "The gradients are those of the magnetic state, whose order, uneven filling of the orbitals or slight distortion can give a site a gradient or an asymmetry that the structure's symmetry forbids. Where it makes a site's atoms differ, the largest is given. An NQR line leaves out the hyperfine field of that order, which would split it."], "caution": "Some of these results are doubtful; see the notes after them.", "structure": {"cell": {"a": 6.328, "c": 9.102}, "sites": [["Sc", "4a", 0, 0, 0.25], ["Sc", "8h", 0.2025, 0.7025, 0], ["Ag", "4b", 0, 0.5, 0.25], ["C", "4c", 0, 0, 0]], "relaxed_in": "r²SCAN", "starting_structure": "a calculated one from the Open Quantum Materials Database"}, "values": {"sites": {"Sc1": {"Vzz_1e21_V_per_m2": -10.5, "asymmetry": 0.0, "Vzz_axis": "along c (towards a neighbouring C)", "isotope": "45Sc", "quadrupole_coupling_size_MHz": 55.8, "highest_NQR_line_MHz": 12.0}, "Sc2": {"Vzz_1e21_V_per_m2": -9.27, "asymmetry": 0.25, "Vzz_axis": "at right angles to c (towards a neighbouring C)", "isotope": "45Sc", "quadrupole_coupling_size_MHz": 49.3, "highest_NQR_line_MHz": 10.5}, "Ag": {"Vzz_1e21_V_per_m2": -0.36, "asymmetry": 0.0}, "C": {"Vzz_1e21_V_per_m2": 0.02}}}, "ground_state": {"method": "r²SCAN", "program": "dft", "energy_above_hull_meV_per_atom": 0, "magnetic_order": "ferromagnetic", "kind_of_order_is_decided_in_this_method": false}, "notes_on_the_results": {"notes": ["At Ag and C, a coarser mesh of k-points may change the gradient by up to a quarter, or by 0.04 × 10²¹ V/m² where it is small.", "At C the asymmetry comes out as 0.00. Only Vzz is given as a value, and it shows only that the gradient is near zero, since in a metal so small a one may be mostly the k-mesh's noise.", "The remaining notes are on the crystal's structure and ground state.", "The crystal's relaxation began in space group C2/c with 10 atoms in the primitive cell, and ended within 0.03 Å of the higher symmetry of space group I4/mcm.", "The magnetic order is undecided, since a rougher run with opposed spins, which are slight within the atomic spheres, ended near or below parallel spins and wasn't followed up. DFT often gives a metal weak moments that the real one lacks, so this one's may not be real."]}, "run_times": {"this_property": ["r²SCAN single point with electric field gradients, 2 runs (10 atoms, spin-polarised): 36 s (10×10×10 k-mesh) and 62 s (13×13×13 k-mesh) on 16 vCPUs (AMD EPYC)."]}}